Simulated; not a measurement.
{"formula": "NaPuAs2O7", "space_group": "P1", "property": "effective masses", "method": {"name": "r²SCAN without spin–orbit coupling or phonons, as the bare bands' conductivity masses, averaged over each edge's carriers at 300 K", "program": "The DFT code and BoltzTraP2 26.3.1"}, "notes": ["A carrier's mass is the harmonic mean over directions.", "The distance to the next band is the least at one k-point, among the states within 0.1 eV of the edge.", "The moments are held in their order, which a real crystal may have lost at 300 K. Another order, even of nearly the same energy, can halve or double a heavy mass.", "Values are capped at 50 mₑ. A heavier mass is only rough, and the interpolation's noise can make it far too light.", "In reality an actinide's 5f bands are much changed by spin–orbit coupling and by correlation, which are left out, so the figures for any edge that is made of them are only a rough guide.", "The remaining notes are on the crystal's structure and ground state.", "A partly filled 5f shell has several states in r²SCAN, and a calculation can end in one that is up to 0.1 eV per atom above the lowest, with another gap and another ranking of the magnetic orders.", "r²SCAN puts the filled 5f levels of plutonium too high and the empty ones too low, so the real gap may be much wider than r²SCAN's, as it was by 1.5 to 2 eV in our tests of three dioxides.", "With spin–orbit coupling a gap in r²SCAN is usually too narrow, so it needn't be nearer the real one than the gap without.", "r²SCAN can choose the wrong magnetic order, or give one to a crystal that really has none."], "caution": "Some of these results are doubtful; see the notes after them.", "structure": {"cell": {"a": 5.26, "b": 5.627, "c": 5.832, "alpha": 82.99, "beta": 83.17, "gamma": 89.13}, "sites": [["Na", "1a", 0, 0, 0], ["Pu", "1a", 0.0279, 0.5889, 0.5883], ["As", "1a", 0.4623, 0.4812, 0.0201], ["As", "1a", 0.6113, 0.1012, 0.4353], ["O", "1a", 0.1821, 0.8417, 0.6772], ["O", "1a", 0.2565, 0.3634, 0.8623], ["O", "1a", 0.3078, 0.607, 0.242], ["O", "1a", 0.6353, 0.232, 0.1266], ["O", "1a", 0.6873, 0.6616, 0.8653], ["O", "1a", 0.8049, 0.8693, 0.3699], ["O", "1a", 0.8626, 0.3029, 0.5167]], "relaxed_in": "r²SCAN", "starting_structure": "a calculated one from the Alexandria database"}, "values": {"electron_mass_mₑ": 34, "electron_masses_by_direction_mₑ": {"at 6° from b": 18, "at 11° from [101]": 35, "at 9° from [10−1]": "over 50"}, "electron_density_of_states_mass_mₑ": 15, "effective_density_of_conduction_states_at_300_K_per_cm3": 1.4e+21, "distance_to_the_next_conduction_band_of_its_spin_eV": 0.05, "hole_mass_mₑ": 14, "hole_masses_by_direction_mₑ": {"along [10−1]": 5.0, "at 4° from the normal to the ac plane": "over 50", "at 7° from [101]": "over 50"}, "hole_density_of_states_mass_mₑ": 14, "effective_density_of_valence_states_at_300_K_per_cm3": 1.3e+21, "distance_to_the_next_valence_band_of_its_spin_eV": 0.02}, "ground_state": {"method": "r²SCAN", "program": "dft", "energy_above_hull_meV_per_atom": 99, "magnetic_order": "antiferromagnetic"}, "notes_on_the_results": {"notes": ["Electrons: 18.1 mₑ at 6° from b, 35.4 at 11° from [101] and 160 at 9° from [10−1], with a harmonic mean of 33.5. Their density-of-states mass, with all bands and valleys, is 14.5 mₑ. At the edge's own wavevector, the next band of its spin lies 0.18 eV higher. Among the states within 0.1 eV of the edge, that vertical distance falls to about 0.05 eV.", "Holes: 5.00 mₑ along [10−1], 150 at 4° from the normal to the ac plane and 1300 at 7° from [101], with a harmonic mean of 14.5. Their density-of-states mass, with all bands and valleys, is 13.6 mₑ. At the edge's own wavevector, the next band of its spin lies 0.12 eV lower. Among the states within 0.1 eV of the edge, that vertical distance falls to about 0.02 eV.", "The gap of these bands, 1.64 eV, is well under HSE06's, 3.50, so their edges may be other states than the real ones, or have other shapes.", "The magnetic cell is twice as large as the crystal's primitive cell. That folds the bands, so the next band can be the same one, brought from another wavevector.", "The remaining notes are on the crystal's structure and ground state.", "The ground state's moments on plutonium are the spins alone, without the orbital moments that spin–orbit coupling brings. The real moments on plutonium, and their order, may be quite different, or they may vanish."], "on_the_method": {"known_error": "We have no test on magnets or on bands as narrow as its electrons' and holes', whose masses depend strongly on the functional, and whose real carriers often hop as small polarons."}}, "run_times": {"this_property": ["r²SCAN single point with band energies, 4 runs (22 atoms, 144 k-points, spin-polarised): from 2.5 min (bands at 223 k-points) to 9.1 min (bands at 320 k-points) on 16 vCPUs, summing to 26 min.", "BoltzTraP2, band interpolation and Boltzmann transport (22 atoms, 12 bands, 277 irreducible k-points): 5 s on 4 vCPUs (AMD EPYC).", "Together these used 6.8 vCPU-hours."]}}